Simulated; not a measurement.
{"formula": "Zn(HF)2(AsF6)2", "space_group": "P-1", "property": "refractive index and optical absorption", "method": {"name": "r²SCAN+rVV10 by independent particles, moved to HSE06's gap, without excitons, local fields, phonons or spin–orbit coupling", "program": "dft", "known_error": "In our tests on 54 crystals with direct gaps over 1.2 eV, it missed the refractive index measured below the gap by 3% on average, while Abbe numbers were about a quarter too high, and absorption near the edge was often only half the measured."}, "notes": ["Local fields would lower the index and the absorption most for light polarised perpendicular to its chains.", "The onsets rest on HSE06's gap, which is too narrow in such halides, and leave out excitons, which lower a real edge and so take back part of that error. In our tests on five, that gap lay from 1.5 eV under the measured edge of absorption to 0.3 above it.", "The remaining notes are on the crystal's structure and ground state.", "The gap of a halide in r²SCAN+rVV10 is typically 25 to 35% too narrow, by our tests."], "structure": {"cell": {"a": 4.603, "b": 6.621, "c": 7.446, "alpha": 88.03, "beta": 86.88, "gamma": 77.85}, "sites": [["Zn", "1a", 0, 0, 0], ["As", "2i", 0.4049, 0.2722, 0.2766], ["H", "2i", 0.0256, 0.3546, 0.8371], ["F", "2i", 0.1562, 0.3052, 0.4541], ["F", "2i", 0.126, 0.211, 0.8317], ["F", "2i", 0.1394, 0.4253, 0.137], ["F", "2i", 0.2608, 0.0581, 0.2038], ["F", "2i", 0.355, 0.7734, 0.9266], ["F", "2i", 0.327, 0.8904, 0.6112], ["F", "2i", 0.4575, 0.5132, 0.6898]], "relaxed_in": "r²SCAN+rVV10", "starting_structure": "a guess, made by putting other elements into another crystal's structure, and relaxing or resizing it with learned potentials"}, "values": {"refractive_index_at_long_wavelengths": 1.42, "electronic_permittivity": 2.03, "refractive_index_at_589_nm": 1.43, "refractive_index_at_589_nm_by_polarisation": {"at 50° from a": 1.42, "at 40° from c": 1.42, "at 35° from b": 1.45}, "birefringence_at_long_wavelengths": 0.027, "birefringence_at_589_nm": 0.027, "abbe_number": 97, "onset_of_direct_absorption_at_1_per_μm_eV": 7.87, "onset_above_band_gap_eV": 0.38, "onset_of_direct_absorption_at_10_per_μm_eV": 8.51, "direct_absorption_at_589_nm_per_μm": 0, "efficiency_of_an_ideal_solar_cell_0.5_μm_thick_by_direct_absorption_percent": 0.0}, "ground_state": {"method": "r²SCAN+rVV10", "program": "dft", "energy_above_hull_meV_per_atom": 6, "magnetic_order": "none"}, "notes_on_the_results": {"notes": ["Every transition is moved up by 1.73 eV, which makes the least direct gap 7.58 eV, as in HSE06. The band gap in HSE06 is 7.49 eV, and without phonons nothing is absorbed between the two.", "The transition across r²SCAN+rVV10's least direct gap, at Γ, is forbidden or nearly so: its Kane energy 2|p|²/m is under 0.01 eV. The first transition at that point whose mean Kane energy is 1 eV or more lies 0.60 eV higher.", "Some polarisation reaches 1 per μm at 7.81 eV, and at 8.02 eV all of them do, a spread of 0.21 eV. The first polarisation lies at 31° from a and the last at 25° from c, 60° apart.", "Up to 15 eV, the mean ε₂, smoothed by 0.1 eV, has peaks of 1.1 at 9.2 eV and 2.2 at 13.7 eV."]}, "run_times": {"this_property": ["HSE06 single point with band energies (19 atoms, 36 k-points, bands at 6 k-points): 26 s on 16 vCPUs (Intel Xeon).", "r²SCAN+rVV10 single point with independent-particle optics (19 atoms, 84 k-points, 126 bands, k·p interpolation between the k-points): 68 s on 16 vCPUs (Intel Xeon).", "r²SCAN+rVV10 single point with independent-particle optics (19 atoms, 84 k-points, 1 k-point for the optics, 37 empty bands): 22 s on 16 vCPUs (Intel Xeon).", "Together these used 31 vCPU-minutes."]}}